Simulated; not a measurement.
{"formula": "K2NaHgF6", "space_group": "P2_1/c", "property": "band gap", "method": {"name": "HSE06, without phonons or spin–orbit coupling, but for the values that name the coupling", "program": "dft", "known_error": "We have no test on such magnets, and in our tests on 44 magnetic insulators of 3d metals HSE06 missed the measured gap by 0.7 eV on average."}, "notes": ["That is with the moments along c, and is only an estimate, since a magnet's band edges may be other states in the two methods.", "The remaining notes are on the crystal's structure and ground state.", "r²SCAN can choose the wrong magnetic order, or give one to a crystal that really has none."], "caution": "The crystal's structure or ground state is in some doubt; see the notes after the results.", "structure": {"cell": {"a": 6.186, "b": 6.193, "c": 10.22, "beta": 124.78}, "sites": [["K", "4e", 0.2261, 0.0434, 0.7419], ["Na", "2a", 0, 0, 0], ["Hg", "2d", 0.5, 0, 0.5], ["F", "4e", 0.159, 0.2179, 0.4541], ["F", "4e", 0.2608, 0.7261, 0.4595], ["F", "4e", 0.3447, 0.0249, 0.2588]], "relaxed_in": "r²SCAN", "starting_structure": "a calculated one from the Alexandria database"}, "values": {"band_gap_eV": 1.39, "gap_type": "direct", "valence_top_at": "Γ", "conduction_bottom_at": "Γ", "least_direct_gap_eV": 1.39, "band_gap_with_spin_orbit_eV": 1.41, "sizes_of_the_largest_moments_within_atomic_spheres_μB": {"Hg": 0.36, "F": 0.17}}, "ground_state": {"method": "r²SCAN", "program": "dft", "energy_above_hull_meV_per_atom": 0, "band_gap_eV": 0.29, "band_gap_with_spin_orbit_eV": 0.3, "magnetic_order": "ferromagnetic", "kind_of_order_is_decided_in_this_method": false}, "notes_on_the_results": {"notes": ["Both edges belong to the minority spin.", "The gap with spin–orbit coupling is HSE06's, plus the 0.02 eV that the coupling adds to the gap in r²SCAN on this structure.", "The coupling changes the ground state's gap by at most a third, and on average narrows its direct gaps by under a third of the least one, so the bands are taken not to be inverted by it.", "The remaining notes are on the crystal's structure and ground state.", "The magnetic order is undecided, since the lowest states are too close to rank with confidence.", "The gap depends on the order: in r²SCAN and on the same k-points, another state, with opposed spins and no net moment, has a gap that is 0.06 eV wider."]}, "run_times": {"this_property": ["HSE06 single point with band energies, 2 runs (20 atoms, 24 k-points, spin-polarised): 55 s (bands at 4 k-points) and 59 s (bands at 5 k-points) on 16 vCPUs (Intel Xeon)."]}}